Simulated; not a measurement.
{"series": "Se in place of the N on the dangling bonds in a stack of Si₃N₄ on the polar faces of Al₀.₂₅Ga₀.₇₅N", "what_changes": "the site", "about": "These values are gathered from the members' own records, and the series may have further members that aren't given here. A pair of members is compared in the methods that have both. The methods disagree on it if two put it in opposite orders, each by more than any stated margin, and it's otherwise too close to tell if one is within that margin. Signs are counted likewise. A percentage is null where the mean size is within the margin. Agreement between methods doesn't show that they're right.", "quantities": [{"quantity": "the energy that passivation takes up, in eV, with atoms exchanged with their elements and the Fermi level at mid-gap in Al₀.₂₅Ga₀.₇₅N"}, {"quantity": "the level +2/+1 with the passivant, in eV over the valence edge of Al₀.₂₅Ga₀.₇₅N", "methods_and_checks": ["Plane-wave PAW DFT, with waves that fade out about a cutoff of 510 eV and end at 561, the one k-point (¼, ¼, ¼) and 0.01 eV of Gaussian smearing. The meta-GGA r²SCAN and the screened hybrid HSE06 each relaxed all the atoms, at a fixed lattice. The learned potential PET-MAD proposed the forms. Each defect is in its lowest held charge, and a group such as OH is whole unless a note says otherwise. A layer's band edges are calculated apart, in the same functional on a k-mesh, and lined up by the potential at its inner atoms. They are the bulk material's, and lack a thin layer's confinement, though a monolayer's are those of the lone sheet. A crystal's have r²SCAN's shift from spin–orbit coupling, which nothing else has, and a glass's lie in the tails of its bands. Against 10 measured activation energies of H₂'s reaction with dangling bonds and of the H's loss, with zero-point terms, HSE06 was 0.35 eV off on average (16% of their size). That missed our marks, but beat predicting no change between like cases. The others' mean misses were: HISS 0.36 eV (17%), r²SCAN 0.39 eV (18%). At the Si and Ge of a channel, its barriers counted from H₂ in the gas were on average 0.33 eV too low (21%), and its energies to free an H atom 0.48 eV too high (18%). Some of the measured barriers count from H₂ dissolved in the oxide, which could move that first error by 0.1 eV (6%) either way. Those are all in Si, SiGe, SiC or SiO₂, and no other material's, passivant's or step's energy was checked. r²SCAN's anharmonic X–H stretches were on average 2.6% from 12 measured ones, some of them on free surfaces. That failed our check, as it did no better between like cases than predicting no change. Against 10 measured levels of dangling bonds at Si and SiC under SiO₂, HSE06 was 0.58 eV off on average (28% of the gap). That failed our check, as it did no better between like cases than predicting no change. On Si its +1/0 levels were on average 0.31 eV too low (28%), and its 0/−1 levels 0.13 eV too high (12%). On SiC those of a C adatom over a second-layer C, which may not be the measured centre, were 2.01 eV too high (62%). On the hollow site, which was tried afterwards, its +1/0 level was 0.43 eV too low (13%), and its 0/−1 level 0.92 eV too high (28%). Against 46 measured levels of main-group defects in bulk crystals, placed in the middle of such stacks' channels, HSE06 gave a value for 43, and was 0.13 eV off on average (7% of the gap). That missed our marks, but beat predicting no change between like cases. Against 24 measured levels of transition metals placed likewise, HSE06 was 0.18 eV off on average (13% of the gap). That passed our check. Against 9 measured levels in insulators, which are less surely assigned, HSE06 gave a value for 7, and was 0.54 eV off on average (8% of the insulator's calculated gap), mostly too low. That missed our marks, but beat predicting no change between like cases. Against 36 measured valence offsets at insulators, HSE06 was 0.73 eV off on average (36% of their size), mostly too low. That missed our marks, but beat predicting no change between like cases. HSE06's isotropic hyperfine couplings were a median of 22% from 9 measured ones. That missed our marks, but beat predicting no change between like cases. For Si₃N₄ on the polar faces of Al₀.₂₅Ga₀.₇₅N, the HSE06 barrier for holes from Al₀.₂₅Ga₀.₇₅N into amorphous Si₃N₄, at its (0001) face, is 0.83 eV (19% of the latter layer's calculated gap) under one laboratory's measurement. For Si₃N₄ on the polar faces of Al₀.₂₅Ga₀.₇₅N, the HSE06 barrier for electrons from Al₀.₂₅Ga₀.₇₅N into amorphous Si₃N₄, at its (0001) face, is 0.70 eV (94%) over one laboratory's measurement. At the nitride's K centre (a dangling bond on Si with three N behind it), HSE06 had the neutral's spin on that Si, as measured, at 6 of 6 sites, and the measured negative U at 2 of 6 sites (with no value at 1). The mean of its two levels was 1.22 eV too low (27% of the gap). This is no independent check. "], "members": [{"member": "a dangling bond on N, backed by three Ga, at H174, 1.0 Å into the Al₀.₂₅Ga₀.₇₅N from interface 2, the N face, (000-1), of Al₀.₂₅Ga₀.₇₅N under Si₃N₄", "HSE06": 1.05, "HISS": 1.31, "TASK": 0.48, "r²SCAN": 0.4}, {"member": "a dangling bond on N, backed by two Si and one Ga, at H156, 1.3 Å into the amorphous Si₃N₄ from interface 1, the metal face, (0001), of Al₀.₂₅Ga₀.₇₅N under Si₃N₄", "note": "In HSE06 these two charges are never the lowest together. With the passivant: In HSE06's charge +2 every held start rebonded, so that the defect left the site at which it was made, or spread into the glass. A level to a charge that stayed includes that rearrangement, which needn't be undone when the carrier returns. With the passivant: In HSE06's charge +2 one of the stack's own H atoms has left its bond (Ga137–H160), which makes another defect. Its energy and levels include that reaction.", "HSE06": 1.37, "HISS": 1.81, "TASK": 0.73, "r²SCAN": 0.7}, {"member": "a dangling bond on N, backed by two Si, at H184, 1.8 Å into the amorphous Si₃N₄ from interface 2, the N face, (000-1), of Al₀.₂₅Ga₀.₇₅N under Si₃N₄", "note": "With the passivant: In HSE06's charge +2 every held start rebonded, so that the defect left the site at which it was made, or spread into the glass. A level to a charge that stayed includes that rearrangement, which needn't be undone when the carrier returns.", "HSE06": 0.67, "HISS": 0.83, "TASK": -0.04, "r²SCAN": 0.01}], "agreement": {"margin": 0.05, "HISS against HSE06": {"on_each_member's_sign": {"agree": 3, "disagree": 0}, "on_each_pair's_order": {"agree": 3, "disagree": 0}, "mean_difference": 0.287, "mean_absolute_difference_as_percent_of_the_mean_size": 27.8, "mean_absolute_difference_in_changes_between_members_as_percent_of_their_mean_size": 40.0}, "TASK against HSE06": {"on_each_member's_sign": {"agree": 2, "disagree": 0, "too_close_to_tell": 1}, "on_each_pair's_order": {"agree": 3, "disagree": 0}, "mean_difference": -0.64, "mean_absolute_difference_as_percent_of_the_mean_size": 62.1, "mean_absolute_difference_in_changes_between_members_as_percent_of_their_mean_size": 20.0}, "r²SCAN against HSE06": {"on_each_member's_sign": {"agree": 2, "disagree": 0, "too_close_to_tell": 1}, "on_each_pair's_order": {"agree": 3, "disagree": 0}, "mean_difference": -0.66, "mean_absolute_difference_as_percent_of_the_mean_size": 64.1, "mean_absolute_difference_in_changes_between_members_as_percent_of_their_mean_size": 2.9}}}, {"quantity": "the level +1/0 with the passivant, in eV over the valence edge of Al₀.₂₅Ga₀.₇₅N", "methods_and_checks": ["Plane-wave PAW DFT, with waves that fade out about a cutoff of 510 eV and end at 561, the one k-point (¼, ¼, ¼) and 0.01 eV of Gaussian smearing. The meta-GGA r²SCAN and the screened hybrid HSE06 each relaxed all the atoms, at a fixed lattice. The learned potential PET-MAD proposed the forms. Each defect is in its lowest held charge, and a group such as OH is whole unless a note says otherwise. A layer's band edges are calculated apart, in the same functional on a k-mesh, and lined up by the potential at its inner atoms. They are the bulk material's, and lack a thin layer's confinement, though a monolayer's are those of the lone sheet. A crystal's have r²SCAN's shift from spin–orbit coupling, which nothing else has, and a glass's lie in the tails of its bands. Against 10 measured activation energies of H₂'s reaction with dangling bonds and of the H's loss, with zero-point terms, HSE06 was 0.35 eV off on average (16% of their size). That missed our marks, but beat predicting no change between like cases. The others' mean misses were: HISS 0.36 eV (17%), r²SCAN 0.39 eV (18%). At the Si and Ge of a channel, its barriers counted from H₂ in the gas were on average 0.33 eV too low (21%), and its energies to free an H atom 0.48 eV too high (18%). Some of the measured barriers count from H₂ dissolved in the oxide, which could move that first error by 0.1 eV (6%) either way. Those are all in Si, SiGe, SiC or SiO₂, and no other material's, passivant's or step's energy was checked. r²SCAN's anharmonic X–H stretches were on average 2.6% from 12 measured ones, some of them on free surfaces. That failed our check, as it did no better between like cases than predicting no change. Against 10 measured levels of dangling bonds at Si and SiC under SiO₂, HSE06 was 0.58 eV off on average (28% of the gap). That failed our check, as it did no better between like cases than predicting no change. On Si its +1/0 levels were on average 0.31 eV too low (28%), and its 0/−1 levels 0.13 eV too high (12%). On SiC those of a C adatom over a second-layer C, which may not be the measured centre, were 2.01 eV too high (62%). On the hollow site, which was tried afterwards, its +1/0 level was 0.43 eV too low (13%), and its 0/−1 level 0.92 eV too high (28%). Against 46 measured levels of main-group defects in bulk crystals, placed in the middle of such stacks' channels, HSE06 gave a value for 43, and was 0.13 eV off on average (7% of the gap). That missed our marks, but beat predicting no change between like cases. Against 24 measured levels of transition metals placed likewise, HSE06 was 0.18 eV off on average (13% of the gap). That passed our check. Against 9 measured levels in insulators, which are less surely assigned, HSE06 gave a value for 7, and was 0.54 eV off on average (8% of the insulator's calculated gap), mostly too low. That missed our marks, but beat predicting no change between like cases. Against 36 measured valence offsets at insulators, HSE06 was 0.73 eV off on average (36% of their size), mostly too low. That missed our marks, but beat predicting no change between like cases. HSE06's isotropic hyperfine couplings were a median of 22% from 9 measured ones. That missed our marks, but beat predicting no change between like cases. For Si₃N₄ on the polar faces of Al₀.₂₅Ga₀.₇₅N, the HSE06 barrier for holes from Al₀.₂₅Ga₀.₇₅N into amorphous Si₃N₄, at its (0001) face, is 0.83 eV (19% of the latter layer's calculated gap) under one laboratory's measurement. For Si₃N₄ on the polar faces of Al₀.₂₅Ga₀.₇₅N, the HSE06 barrier for electrons from Al₀.₂₅Ga₀.₇₅N into amorphous Si₃N₄, at its (0001) face, is 0.70 eV (94%) over one laboratory's measurement. At the nitride's K centre (a dangling bond on Si with three N behind it), HSE06 had the neutral's spin on that Si, as measured, at 6 of 6 sites, and the measured negative U at 2 of 6 sites (with no value at 1). The mean of its two levels was 1.22 eV too low (27% of the gap). This is no independent check. "], "members": [{"member": "a dangling bond on N, backed by three Ga, at H174, 1.0 Å into the Al₀.₂₅Ga₀.₇₅N from interface 2, the N face, (000-1), of Al₀.₂₅Ga₀.₇₅N under Si₃N₄", "HSE06": 1.26, "HISS": 1.6, "TASK": 0.79, "r²SCAN": 0.78}, {"member": "a dangling bond on N, backed by two Si and one Ga, at H156, 1.3 Å into the amorphous Si₃N₄ from interface 1, the metal face, (0001), of Al₀.₂₅Ga₀.₇₅N under Si₃N₄", "note": "In HSE06 these two charges are never the lowest together. With the passivant: In HSE06's charge +2 every held start rebonded, so that the defect left the site at which it was made, or spread into the glass. A level to a charge that stayed includes that rearrangement, which needn't be undone when the carrier returns. With the passivant: In HSE06's charge +2 one of the stack's own H atoms has left its bond (Ga137–H160), which makes another defect. Its energy and levels include that reaction.", "HSE06": 1.2, "HISS": 1.51, "TASK": 0.58, "r²SCAN": 0.73}, {"member": "a dangling bond on N, backed by two Si, at H184, 1.8 Å into the amorphous Si₃N₄ from interface 2, the N face, (000-1), of Al₀.₂₅Ga₀.₇₅N under Si₃N₄", "note": "With the passivant: In HSE06's charge +2 every held start rebonded, so that the defect left the site at which it was made, or spread into the glass. A level to a charge that stayed includes that rearrangement, which needn't be undone when the carrier returns.", "HSE06": 1.31, "HISS": 1.68, "TASK": 0.86, "r²SCAN": 0.86}], "agreement": {"margin": 0.05, "HISS against HSE06": {"on_each_member's_sign": {"agree": 3, "disagree": 0}, "on_each_pair's_order": {"agree": 2, "disagree": 0, "too_close_to_tell": 1}, "mean_difference": 0.34, "mean_absolute_difference_as_percent_of_the_mean_size": 27.1, "mean_absolute_difference_in_changes_between_members_as_percent_of_their_mean_size": 54.5}, "TASK against HSE06": {"on_each_member's_sign": {"agree": 3, "disagree": 0}, "on_each_pair's_order": {"agree": 2, "disagree": 0, "too_close_to_tell": 1}, "mean_difference": -0.513, "mean_absolute_difference_as_percent_of_the_mean_size": 40.8, "mean_absolute_difference_in_changes_between_members_as_percent_of_their_mean_size": 154.5}, "r²SCAN against HSE06": {"on_each_member's_sign": {"agree": 3, "disagree": 0}, "on_each_pair's_order": {"agree": 1, "disagree": 0, "too_close_to_tell": 2}, "mean_difference": -0.467, "mean_absolute_difference_as_percent_of_the_mean_size": 37.1, "mean_absolute_difference_in_changes_between_members_as_percent_of_their_mean_size": 27.3}}}]}